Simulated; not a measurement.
{"formula": "LiLaGeO4", "space_group": "Pbcn", "property": "electric field gradients and quadrupole couplings", "method": {"name": "r²SCAN", "program": "dft", "known_error": "In our tests on 74 crystals, 83 quadrupole couplings of various elements lay typically 10% from the measured ones, and within 25% four times in five, though small ones can be far off."}, "notes": ["The gradients are for atoms at rest. Vzz is the tensor's principal value of largest size. A coupling is the size of eQVzz/h, for the isotope's tabulated quadrupole moment Q (Stone, IAEA, INDC(NDS)-0833, 2021). A site's number counts its element's sites in the structure's order.", "The remaining notes are on the crystal's structure and ground state.", "The gap in r²SCAN is typically 20 to 30% too narrow, by our tests."], "values": {"sites": {"Li": {"Vzz_1e21_V_per_m2": 0.27, "asymmetry": 0.46, "isotope": "7Li", "quadrupole_coupling_size_MHz": 0.259, "highest_NQR_line_MHz": 0.134}, "La": {"Vzz_1e21_V_per_m2": 7.84, "asymmetry": 0.14, "Vzz_axis": "at 70° to its shortest bond (to O)", "isotope": "139La", "quadrupole_coupling_size_MHz": 39.1, "highest_NQR_line_MHz": 8.36}, "Ge": {"Vzz_1e21_V_per_m2": -5.38, "asymmetry": 0.03, "isotope": "73Ge", "quadrupole_coupling_size_MHz": 25.5, "highest_NQR_line_MHz": 4.25}, "O1": {"Vzz_1e21_V_per_m2": 7.45, "asymmetry": 0.22, "isotope": "17O", "quadrupole_coupling_size_MHz": 4.61, "highest_NQR_line_MHz": 1.37}, "O2": {"Vzz_1e21_V_per_m2": 9.16, "asymmetry": 0.17, "isotope": "17O", "quadrupole_coupling_size_MHz": 5.67, "highest_NQR_line_MHz": 1.69}}}, "structure": {"cell": {"a": 5.139, "b": 12.263, "c": 5.471}, "sites": [["Li", "4c", 0, 0.2342, 0.25], ["La", "4c", 0, 0.8889, 0.25], ["Ge", "4c", 0, 0.6139, 0.25], ["O", "8d", 0.1737, 0.2979, 0.5473], ["O", "8d", 0.2474, 0.4543, 0.9085]], "relaxed_in": "r²SCAN", "starting_structure": "a guess, made by putting other elements into another crystal's structure, and relaxing or resizing it with learned potentials"}, "ground_state": {"method": "r²SCAN", "program": "dft", "energy_above_hull_meV_per_atom": 1, "magnetic_order": "none"}, "notes_on_the_results": {"notes": ["Among the atoms of La, Vzz lies along 2 different directions."]}, "run_times": {"this_property": ["r²SCAN single point with electric field gradients (28 atoms, 120 k-points): 12 s on 16 vCPUs (Intel Xeon)."]}}